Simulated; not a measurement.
{"formula": "Fe3Zn22", "space_group": "C2/m", "property": "Bader charges", "method": {"name": "r²SCAN, with Bader's analysis of the density", "program": "our DFT code", "known_error": "In our tests on over 100 crystals, our DFT code's and VASP's mean charges of an element differed by 0.01 e in the median, and by about 0.3 e at most, in perchlorates, where our DFT code's match a calculation with all the electrons."}, "notes": ["Sites are numbered by element in the order of the structure's list, and are given only where an element's atoms differ by 0.05 e or more.", "A Bader charge is not an oxidation state: in a salt it's usually smaller, and in an alloy it also counts how the atoms share the space.", "Our own script averages the atoms' charges, and gives any maximum of the density on a bond between two like atoms of a non-metal or metalloid to those atoms.", "Electrons between the atoms, as in an electride, count as an atom's unless the density has a maximum there.", "The remaining notes are on the crystal's structure and ground state.", "r²SCAN puts the magnetic metals Cr, Fe and Co too low in energy beside many of their compounds, so one that has been made can seem unstable, most of all where that element is among its competing phases.", "r²SCAN can give a metal moments that are too large, or that the real one lacks, and can choose the wrong order."], "structure": {"cell": {"a": 13.061, "b": 7.496, "c": 7.616, "beta": 110.29}, "sites": [["Fe", "2a", 0, 0, 0], ["Fe", "4i", 0.3485, 0, 0.5604], ["Zn", "4h", 0, 0.318, 0.5], ["Zn", "4i", 0.0228, 0, 0.676], ["Zn", "4i", 0.1733, 0, 0.2849], ["Zn", "4i", 0.3146, 0, 0.8767], ["Zn", "4i", 0.3584, 0, 0.2275], ["Zn", "8j", 0.0451, 0.2919, 0.188], ["Zn", "8j", 0.1577, 0.1796, 0.9673], ["Zn", "8j", 0.1929, 0.1877, 0.5977]], "relaxed_in": "r²SCAN", "starting_structure": "a guess, made by putting other elements into another crystal's structure, and relaxing or resizing it with learned potentials"}, "values": {"mean_charges_e": {"Fe": -0.08, "Zn": 0.01}, "charges_of_unlike_sites_e": {"Fe1": -0.13, "Fe2": -0.06, "Zn1": -0.09, "Zn2": 0.01, "Zn3": -0.02, "Zn4": -0.1, "Zn5": 0.06, "Zn6": 0.05, "Zn7": 0.0, "Zn8": 0.08}, "mean_basin_volumes_Å3": {"Fe": 12.6, "Zn": 14.2}}, "ground_state": {"method": "r²SCAN", "program": "our DFT code", "energy_above_hull_meV_per_atom": 11, "magnetic_order": "ferromagnetic"}, "run_times": {"this_property": ["Our DFT code, r²SCAN single point with Bader charges (25 atoms, 294 k-points, spin-polarised): 3.6 min on 16 vCPUs (Intel Xeon)."]}}